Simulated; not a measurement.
{"formula": "MnPt8", "space_group": "Immm", "property": "orbital make-up of the electronic states", "method": {"name": "r²SCAN, with Löwdin's projections of the states", "program": "our DFT code", "known_error": "In our tests on 61 crystals, our DFT code and VASP agreed within 0.05 eV on a centre and 1 point on a share nine times in ten, but another choice of orbitals often changes a share by 10 to 60% of itself, and typically moves a centre by 0.1 eV, or by 0.3 for an early metal's d and 0.7 for a metal's p."}, "notes": ["Our DFT code projects the states on free atoms' orbitals, made orthogonal by Löwdin's method, and our own script averages over energy, so counts and shares are approximate.", "A shell's centre is the mean energy of the middle 80% of its filled states, over all its element's atoms, and its marks are the means around their 10% and 90% points. Its count includes its share of the bonds, so a formally empty shell has one too.", "Energies are from the Fermi level, and states are counted down to −12 eV. A shell may have gaps between its marks, so its centre is a mean and needn't be a level. Weight in a distant band can pull a mark far out, and the centre too.", "Densities of states are of both spins, and are converged to about 5%, except beside narrow peaks and in dips. Those at the Fermi level are averaged over about 0.1 eV, so beside a steep edge they take in its tail.", "The rest of the states lies in shells that aren't named, such as most elements' outer s, or in no orbital, as between the atoms. Most metals' empty p shells aren't projected on, so their neighbours' counts and shares take in part of that weight.", "These states are calculated without spin–orbit coupling, which would split Pt 5d.", "The remaining notes are on the crystal's structure and ground state.", "r²SCAN can give a metal moments that are too large, or that the real one lacks, and can choose the wrong order."], "caution": "The crystal's structure or ground state is in some doubt; see the notes after the results.", "structure": {"cell": {"a": 2.773, "b": 8.355, "c": 11.779}, "sites": [["Mn", "2a", 0, 0, 0], ["Pt", "4g", 0, 0.3293, 0], ["Pt", "4i", 0, 0, 0.3327], ["Pt", "8l", 0, 0.3374, 0.3372]], "relaxed_in": "r²SCAN", "starting_structure": "a calculated one from the Alexandria database"}, "values": {"filled_shells": {"Mn 3d": {"electrons_per_atom": 5.5, "centre_eV": -2.99, "lower_mark_eV": -5.2, "upper_mark_eV": -0.9}, "Pt 5d": {"electrons_per_atom": 9.0, "centre_eV": -3.41, "lower_mark_eV": -6.1, "upper_mark_eV": -0.7}}, "states_at_the_fermi_level_per_eV_per_atom": 1.1, "mean_states_per_eV_per_atom_in_ranges_from_the_fermi_level": {"−1.5 to 0 eV": 1.21, "−0.3 to 0 eV": 1.19, "0 to 0.3 eV": 1.04, "0 to 1.5 eV": 0.5}, "shares_at_the_fermi_level_percent": {"Pt 5d": 93, "Mn 3d": 2, "the rest": 6}, "states_at_the_fermi_level_per_eV_per_atom_of_its_element": {"Mn 3d": 0.17, "Pt 5d": 1.15}}, "ground_state": {"method": "r²SCAN", "program": "our DFT code", "energy_above_hull_meV_per_atom": 24, "magnetic_order": "antiferromagnetic"}, "notes_on_the_results": {"notes": ["Within 1.5 eV of the Fermi level the density of states, per eV and atom and averaged over about 0.1 eV, is highest (1.31) at −0.45 eV. Within 1.5 eV of the Fermi level it is lowest (0.32) at +0.80 eV.", "The remaining notes are on the crystal's structure and ground state.", "The crystal's relaxation began in space group I4/mmm with 9 atoms in the primitive cell, and didn't keep that symmetry.", "Another structure of this formula, one built by analogy with a form of VPt₈, in space group I4/mmm, lies 23 meV per atom below the crystal."]}, "run_times": {"this_property": ["Our DFT code, r²SCAN single point with density of states (18 atoms, 175 k-points, 1,200-point k-mesh for the density of states, spin-polarised): 3.3 min on 16 vCPUs (AMD EPYC)."]}}